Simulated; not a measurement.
{"formula": "Cs3NaTh2S6", "space_group": "C2/m", "property": "orbital make-up of the electronic states", "method": {"name": "r²SCAN+rVV10, with Löwdin's projections of the states", "program": "our DFT code", "known_error": "In our tests on 61 crystals, our DFT code and VASP agreed within 0.05 eV on a centre and 1 point on a share nine times in ten, but another choice of orbitals often changes a share by 10 to 60% of itself, and typically moves a centre by 0.1 eV, or by 0.3 for an early metal's d and 0.7 for a metal's p."}, "notes": ["Our DFT code projects the states on free atoms' orbitals, made orthogonal by Löwdin's method, and our own script averages over energy, so counts and shares are approximate.", "A shell's centre is the mean energy of the middle 80% of its filled states, over all its element's atoms, and its marks are the means around their 10% and 90% points. Its count includes its share of the bonds, so a formally empty shell has one too.", "Energies are from the valence-band top, and states are counted down to −12 eV, or −17 for Cs 5p, Th 6d and S 3p. A shell may have gaps between its marks, so its centre is a mean and needn't be a level. Weight in a distant band can pull a mark far out, and the centre too.", "The shares of the highest filled and the lowest empty state are means over any states that are degenerate with them. Those within 0.3 eV can differ, since a flatter band nearby can outweigh that state.", "In reality the 5f states of Th are much changed by spin–orbit coupling and by correlation, which are left out, so their figures are only a rough guide.", "The rest of the states lies in shells that aren't named, such as most elements' outer s, or in no orbital, as between the atoms. Most metals' empty p shells aren't projected on, so their neighbours' counts and shares take in part of that weight.", "The empty d shell of Cs isn't projected on, so the other atoms' shares take in part of that weight.", "The d shell of Th is wide enough to take in part of the neighbours' states, so its weight in the filled states can be too high.", "The f shell of Th is empty in the free atom, so its count is mixed in from other states, and its weight in the filled states depends much on the projection.", "r²SCAN puts the empty f levels of Th too low, so their share of the lowest empty states can be too high.", "These states are calculated without spin–orbit coupling, which would split Cs 5p, Th 5f and Th 6d.", "The remaining notes are on the crystal's structure and ground state.", "The gap in r²SCAN+rVV10 is typically 20 to 30% too narrow, by our tests."], "structure": {"cell": {"a": 7.321, "b": 12.69, "c": 8.373, "beta": 106.66}, "sites": [["Cs", "2a", 0, 0, 0], ["Cs", "4g", 0, 0.3442, 0], ["Na", "2d", 0, 0.5, 0.5], ["Th", "4h", 0, 0.1673, 0.5], ["S", "4i", 0.2068, 0, 0.6841], ["S", "8j", 0.2425, 0.3207, 0.6911]], "relaxed_in": "r²SCAN+rVV10", "starting_structure": "a calculated one from the Alexandria database"}, "values": {"filled_shells": {"Cs 5p": {"electrons_per_atom": 6.0, "centre_eV": -7.54, "lower_mark_eV": -8.0, "upper_mark_eV": -7.3}, "Th 6d": {"electrons_per_atom": 2.2, "centre_eV": null, "lower_mark_eV": null, "upper_mark_eV": -0.8}, "Th 5f": {"electrons_per_atom": 0.6, "centre_eV": -0.52, "lower_mark_eV": -3.9, "upper_mark_eV": -0.1}, "S 3p": {"electrons_per_atom": 4.9, "centre_eV": -0.92, "lower_mark_eV": -2.0, "upper_mark_eV": -0.2}}, "shares_within_0.3_eV_of_the_valence_band_top_percent": {"S 3p": 89, "Th 5f": 6, "Th 6d": 1, "the rest": 4}, "shares_within_0.3_eV_of_the_conduction_band_bottom_percent": {"Th 6d": 48, "Th 5f": 12, "S 3p": 7, "the rest": 34}, "shares_of_the_highest_filled_state_percent": {"S 3p": 92, "Th 5f": 4, "the rest": 4}, "shares_of_the_lowest_empty_state_percent": {"Th 6d": 49, "Th 5f": 7, "S 3p": 7, "the rest": 37}}, "ground_state": {"method": "r²SCAN+rVV10", "program": "our DFT code", "energy_above_hull_meV_per_atom": 0, "magnetic_order": "none"}, "notes_on_the_results": {"notes": ["Part of Th 6d lies far down, among the s bands, which pull its lower mark down to −10.8 eV, and can pull its centre too, which comes out at −2.78 eV, so neither is given as a value.", "The highest energy at which Cs 5p holds most of the states is −7.17 eV, and the next band begins 4.80 eV above that."]}, "run_times": {"this_property": ["Our DFT code, r²SCAN+rVV10 single point with density of states (12 atoms, 48 k-points, 567-point k-mesh for the density of states): 39 s on 16 vCPUs (Intel Xeon)."]}}